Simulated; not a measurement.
{"formula": "Pd5Cu2Zn2", "space_group": "Cm", "property": "optical response and colour of a metal", "method": {"name": "r²SCAN", "program": "dft", "known_error": "In our tests on 21 metals, its reflectance near 633 nm missed the measured one by 4 percentage points in the median, but by 19 to 28 in copper, TiN and AuAl₂, and in an earlier test by 38 in VN."}, "notes": ["The spectrum is that of independent particles, without local fields or spin–orbit coupling. The free electrons' damping isn't calculated, but taken as 0.1 eV. The transitions between bands are smeared by 0.1 eV, and their lifetimes, which would smooth peaks and dips, are left out.", "A reflectance is a flat surface's at normal incidence, and the colour is that of its mirror reflection in daylight. They and ε are means over polarisations. The film is free-standing and has that mean ε, and the sunlight is AM1.5G. The sphere is far smaller than the wavelength, and a value for a range is a mean over photon energy.", "r²SCAN puts the filled d bands of Cu too high, so any transitions from them begin too low, in a true metal by some tenths of an eV.", "The lowest plasmon is taken as the first energy at which ε₁ rises through zero with an ε₂ under 2, or under 5 if that zero is sharp."], "structure": {"cell": {"a": 8.413, "b": 3.869, "c": 8.047, "beta": 107.67}, "sites": [["Pd", "2a", 0, 0, 0], ["Pd", "2a", 0.0123, 0, 0.3484], ["Pd", "2a", 0.3105, 0, 0.7849], ["Pd", "2a", 0.3479, 0, 0.4627], ["Pd", "2a", 0.6774, 0, 0.2234], ["Cu", "2a", 0.3424, 0, 0.1234], ["Cu", "2a", 0.9911, 0, 0.6756], ["Zn", "2a", 0.659, 0, 0.899], ["Zn", "2a", 0.6706, 0, 0.5553]], "relaxed_in": "r²SCAN", "starting_structure": "a calculated one from the Alexandria database"}, "values": {"unscreened_plasma_energy_of_free_electrons_eV": 5.03, "least_unscreened_plasma_energy_over_polarisations_eV": 4.4, "polarisation_of_plasmon_and_onset": "in the direction in which the crystal conducts best", "lowest_plasmon_eV": null, "interband_onset_eV": null, "reflectance_percent": {"450 nm": 55, "550 nm": 61, "633 nm": 64, "650 nm": 65}, "permittivity_at_633_nm": {"ε1": -9.3, "ε2": 18}, "interband_ε2": {"0.5 eV": 69, "0.75 eV": 54, "1 eV": 45, "1.25 eV": 32, "1.5 eV": 24, "2 eV": 17, "3 eV": 10, "5 eV": 5.9}, "plasmonic_quality_−ε1/ε2_at_633_nm": 0.53, "colour_CIELAB": {"L*": 82, "a*": 0, "b*": 5, "C*": 5}, "sunlight_absorbed_by_an_opaque_piece_percent": 33, "daylight_through_a_10_nm_film_percent": 27, "width_of_hyperbolic_range_eV": 0.0, "absorption_of_a_small_sphere_in_water_um2_per_um3": {"400 to 700 nm": 20, "700 to 1350 nm": 4.3}, "mean_interband_ε2_from_800_to_2500_nm": 43}, "ground_state": {"method": "r²SCAN", "program": "dft", "energy_above_hull_meV_per_atom": 90, "magnetic_order": "none"}, "notes_on_the_results": {"notes": ["The free electrons' plasma energy is 5.03 eV (5.6 at 32° from c, 5.0 at 49° from a and 4.4 along b). The plasmon is given for light polarised in the direction in which the crystal conducts best. That polarisation's ε₁ first rises through zero at 7.33 eV, but with an ε₂ of 3.1 that is too damped to count as a plasmon. With such a loss a zero counts only if its width is under a fifth of its energy, and this one's width is more than that energy. That polarisation has no plasmon up to 24 eV.", "For light polarised in the direction in which the crystal conducts best, the ε₂ of the transitions between bands is already over 1 at 0.3 eV, the lowest energy that is looked at, so no onset is given.", "At 633 nm, depending on the polarisation, the reflectance runs from 63 to 66%, a contrast of 3 points.", "The absorption of a small sphere of it in water has no strong, clear peak between 0.5 and 5 eV, but rises to 78 μm² per μm³ by 5 eV. The sphere's plasmon needs ε₁ near −3.5 and a small ε₂.", "From 7.14 eV to 7.41 eV, ε₁ is negative for one polarisation and positive for another. But to count as hyperbolic it has to be larger in size than ε₂ in both, and no such range is 0.05 eV wide. Within that stretch it comes nearest at 7.25 eV, where ε is −0.12 + 3.1i at 3° from c and 0.12 + 3.0i nearly perpendicular to the bc plane."]}, "run_times": {"this_property": ["r²SCAN single point with independent-particle optics (9 atoms, 576 k-points, 288-point k-mesh for the optics, 143 bands, k·p interpolation between the k-points): 66 s on 16 vCPUs (AMD EPYC)."]}}